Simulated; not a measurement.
{"formula": "MgHg3S4", "space_group": "P-43m", "property": "infrared spectrum", "method": {"name": "r²SCAN+rVV10, from the harmonic vibrations at Γ and the Born charges, with the response to a field in r²SCAN", "program": "dft", "known_error": "In our tests of r²SCAN on 200 measured infrared and Raman lines of 41 crystals, half of the frequencies were within 1.6% and nine in ten within 7%, soft ones worst, but no intensity was compared with a measurement."}, "notes": ["By symmetry, the optical modes are A1 + E, seen in Raman spectra alone; 4T2, seen in both Raman and infrared spectra; and 2T1, seen in neither.", "Only a few kinds of bond are examined in naming a mode's motion, so it may also stretch others.", "The lines are at their harmonic, transverse frequencies. Stability away from Γ wasn't calculated. Intensities are areas, averaged over directions and for a mole of the formula as it's written. A relative one has the largest as 100, and is null where symmetry forbids the line. Only the main shares of the kinetic energy are given.", "The values leave out spin–orbit coupling.", "The remaining notes are on the crystal's structure and ground state.", "Without spin–orbit coupling, a narrow gap in r²SCAN+rVV10 of a compound of Sb, Te, Hg or Tl can be too wide as well as too narrow."], "caution": "Some of these results are doubtful; see the notes after them.", "values": {"infrared_active_lines": 4, "strongest_line_cm-1": 218, "its_intensity_km_per_mol": 1476, "total_intensity_km_per_mol": 3033, "highest_polar_longitudinal_frequency_cm-1": 357, "lines": [{"frequency_cm-1": 15, "symmetry": "T1", "relative_intensity": null, "raman_active": false, "kinetic_energy": "Hg 94%"}, {"frequency_cm-1": 40, "symmetry": "T2", "relative_intensity": 4, "raman_active": true, "kinetic_energy": "Hg 75%"}, {"frequency_cm-1": 143, "symmetry": "T2", "relative_intensity": 49, "raman_active": true, "kinetic_energy": "S 44%, Hg 38%, Mg 17%"}, {"frequency_cm-1": 218, "symmetry": "T2", "relative_intensity": 100, "raman_active": true, "kinetic_energy": "S 81%", "motion": "stretches Hg–S"}, {"frequency_cm-1": 259, "symmetry": "T1", "relative_intensity": null, "raman_active": false, "kinetic_energy": "S 94%", "motion": "stretches Hg–S"}, {"frequency_cm-1": 281, "symmetry": "E", "relative_intensity": null, "raman_active": true, "kinetic_energy": "S 100%", "motion": "stretches Hg–S"}, {"frequency_cm-1": 285, "symmetry": "A1", "relative_intensity": null, "raman_active": true, "kinetic_energy": "S 100%"}, {"frequency_cm-1": 338, "symmetry": "T2", "relative_intensity": 52, "raman_active": true, "kinetic_energy": "Mg 57%, S 43%", "motion": "stretches Mg–S"}]}, "structure": {"cell": {"a": 5.83}, "sites": [["Mg", "1a", 0, 0, 0], ["Hg", "3c", 0, 0.5, 0.5], ["S", "4e", 0.2422, 0.2422, 0.2422]], "relaxed_in": "r²SCAN+rVV10", "starting_structure": "a calculated one from the Alexandria database"}, "ground_state": {"method": "r²SCAN+rVV10", "program": "dft", "energy_above_hull_meV_per_atom": 54, "magnetic_order": "none"}, "notes_on_the_results": {"notes": ["The Born charges, as means over directions and each element's atoms, are 1.89 for Mg, 2.70 for Hg and −2.49 for S. A flat surface's strongest phonon polariton, at which the permittivity is −1, lies at 251 cm⁻¹.", "The lowest vibration at Γ, at 15 cm⁻¹, is too near zero to tell whether the crystal would distort."]}, "run_times": {"this_property": ["r²SCAN+rVV10 finite-difference Γ-point phonons with their ground state (8 atoms, 256 k-points): 28 s on 16 vCPUs (AMD EPYC).", "r²SCAN DFPT permittivity and Born charges with their ground state (8 atoms, 256 k-points, 9×9×9 k-mesh for the density and further k-points of its own for the field's response): 37 s on 16 vCPUs (AMD EPYC).", "Together these used 17 vCPU-minutes."]}}